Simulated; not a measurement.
{"formula": "ScNi4B4", "space_group": "P4_2/nmc", "property": "plasma frequency and Fermi velocity", "method": {"name": "r²SCAN", "program": "The DFT code and BoltzTraP2 26.3.1", "known_error": "In our tests on 28 metals, its plasma frequencies missed the measured ones by 13% in the median and were mostly too high, most of all in the magnets Fe and FeSn, at 1.7 and 2.6 times the measured."}, "notes": ["BoltzTraP2 interpolated the bands from 126 irreducible k-points. The sums over the Fermi surface are at 300 K, without spin–orbit coupling. The plasma frequency is Drude's, unscreened. All electrons are taken to have one mean free path λ, which isn't calculated. Correlations that make electrons heavier are left out."], "values": {"plasma_frequency_eV": 3.8, "rms_fermi_velocity_1e5_m_per_s": 2.88, "resistivity_times_mean_free_path_1e-16_ohm_m2": 11.6, "lowest_plasma_frequency_eV": 3.62, "highest_plasma_frequency_eV": 3.9, "resistivity_times_mean_free_path_along_best_axis_1e-16_ohm_m2": 11.4, "resistivity_times_mean_free_path_along_worst_axis_1e-16_ohm_m2": 12.1}, "structure": {"origin_choice": 2, "cell": {"a": 4.958, "c": 6.844}, "sites": [["Sc", "2a", 0.75, 0.25, 0.75], ["Ni", "8g", 0.25, 0.0014, 0.6147], ["B", "8g", 0.25, 0.0761, 0.9102]], "relaxed_in": "r²SCAN", "starting_structure": "a calculated one from the Alexandria database"}, "ground_state": {"method": "r²SCAN", "program": "dft", "energy_above_hull_meV_per_atom": 48, "magnetic_order": "none"}, "notes_on_the_results": {"notes": ["The plasma frequency is 3.90 eV in the ab plane and 3.62 along c, with a root mean square of 3.80. On their own k-mesh, these sums have 0.63 states per eV and atom at the Fermi level.", "The resistivity times λ is 11.4 × 10⁻¹⁶ Ω m² in the ab plane and 12.1 along c, with a harmonic mean of 11.6."]}, "run_times": {"this_property": ["r²SCAN single point with band energies, 3 runs (18 atoms, 256 k-points): from 7 s (bands at 60 k-points) to 22 s (bands at 320 k-points) on 16 vCPUs (AMD EPYC), summing to 42 s.", "BoltzTraP2, band interpolation and Boltzmann transport, 2 runs (18 atoms): 6 s (8 bands, 60 irreducible k-points) and 7 s (9 bands, 126 irreducible k-points) on 4 vCPUs (AMD EPYC).", "Together these used 12 vCPU-minutes."]}}